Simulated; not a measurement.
{"formula": "K2LiVF6", "space_group": "Fm-3m", "property": "magnetic ground state among collinear orders", "method": {"name": "r²SCAN+U (U = 1 eV on V)", "program": "dft", "known_error": "On oxides and halides with a U in our tests, it told rightly whether a magnet has a net moment or is an antiferromagnet in 158 of 184, missed measured ordered moments by 0.3 μB on average, and gave an order to 10 of 11 that really have none. Its competing phases and elements may have used any of our builds. Put on one zero, their energies agreed within 0.13 meV per atom in nine of ten, but about one magnetic run in fifty ended in another state."}, "notes": ["The moments are spins alone, and a site's is that within a sphere whose radius is about 0.4 of its atom's shortest bond.", "In our tests on five chlorides and bromides, the gap in r²SCAN with a U was up to 1.5 eV too narrow. We have tested no fluoride, whose gap may be several eV too narrow."], "caution": "Some of these results are doubtful; see the notes after them.", "values": {"magnetic_order": "ferromagnetic", "kind_of_order_is_decided_in_this_method": false, "net_moment_μB_per_formula_unit": 2.0, "magnetisation_T": 0.18, "site_moments_μB": {"V": 1.54}, "list_of_orders": [{"order": "spins opposed in half of the V–V pairs at 5.65 Å", "energy_meV_per_magnetic_atom": 0.0}, {"order": "spins opposed in 2/3 of the V–V pairs at 5.65 Å", "energy_meV_per_magnetic_atom": 0.0}, {"order": "parallel spins", "energy_meV_per_magnetic_atom": 0}, {"order": "no moments", "energy_meV_per_magnetic_atom": 2200}]}, "structure": {"cell": {"a": 7.989}, "sites": [["K", "8c", 0.25, 0.25, 0.25], ["Li", "4a", 0, 0, 0], ["V", "4b", 0.5, 0.5, 0.5], ["F", "24e", 0.2566, 0, 0]], "relaxed_in": "r²SCAN+U (U = 1 eV on V)", "starting_structure": "a calculated one from the Materials Project"}, "ground_state": {"method": "r²SCAN+U", "program": "dft", "energy_above_hull_meV_per_atom": 0}, "notes_on_the_results": {"notes": ["By their coarse meshes of k-points, the list's energies can be several meV off.", "The lowest orders that were compared lie within 1 meV per magnetic atom of each other, so in this method the crystal would order only below about 10 K, if at all, unless other pairs of spins couple more strongly.", "The magnetic order is undecided, since the lowest states are too close to rank with confidence. One of them has opposed spins and no net moment, and the values are for another.", "This is the lowest state found from four collinear starts. The list's distances and energies, per V, are from rougher runs with fewer k-points, on the structure relaxed from parallel spins. With the full k-points, and relaxed only where that promised a gain, the best other state lies within 0.1 meV per V of it. The gap depends on the order: in r²SCAN+U and on the same k-points, another state, with opposed spins and no net moment, has a gap that is 0.10 eV wider. In the list, the state at +2200 is a metal.", "The electrons with a U may settle in several states, and this is the lowest that a search found in this cell. The orbitals with a U have less symmetry than the starting structure, and the atoms were free to follow. A run that starts from free atoms' orbitals, with high parallel spins, ends instead in a metal. That lies 55 meV per atom above the lowest state that a search of the orbitals finds, with both on a starting guess that a learned potential had relaxed and DFT hadn't."]}}